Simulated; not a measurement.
{"formula": "C20H18", "space_group": "C2", "property": "orbital make-up of the electronic states", "method": {"name": "r²SCAN+rVV10, with Löwdin's projections of the states", "program": "our DFT code", "known_error": "In our tests on 61 crystals, our DFT code and VASP agreed within 0.05 eV on a centre and 1 point on a share nine times in ten, but another choice of orbitals often changes a share by 10 to 60% of itself, and typically moves a centre by 0.1 eV, or by 0.3 for an early metal's d and 0.7 for a metal's p."}, "notes": ["Our DFT code projects the states on free atoms' orbitals, made orthogonal by Löwdin's method, and our own script averages over energy, so counts and shares are approximate.", "A shell's centre is the mean energy of the middle 80% of its filled states, over all its element's atoms, and its marks are the means around their 10% and 90% points. Its count includes its share of the bonds, so a formally empty shell has one too.", "Energies are from the valence-band top, and states are counted down to −12 eV, or −17 for C 2p. A shell may have gaps between its marks, so its centre is a mean and needn't be a level. Weight in a distant band can pull a mark far out, and the centre too.", "The shares of the highest filled and the lowest empty state are means over any states that are degenerate with them. Those within 0.3 eV can differ, since a flatter band nearby can outweigh that state.", "The rest of the states lies in shells that aren't named, such as most elements' outer s, or in no orbital, as between the atoms.", "The remaining notes are on the crystal's structure and ground state.", "In a crystal of molecules, the gap in r²SCAN+rVV10 was typically 35 to 45% narrower than by G₀W₀ in our tests."], "values": {"filled_shells": {"C 2p": {"electrons_per_atom": 3.1, "centre_eV": -5.22, "lower_mark_eV": -11.2, "upper_mark_eV": -1.4}, "H 1s": {"electrons_per_atom": 0.7, "centre_eV": -5.76, "lower_mark_eV": -9.5, "upper_mark_eV": -2.9}}, "shares_within_0.3_eV_of_the_valence_band_top_percent": {"C 2p": 93, "H 1s": 5, "the rest": 1}, "shares_within_0.3_eV_of_the_conduction_band_bottom_percent": {"C 2p": 90, "H 1s": 4, "the rest": 6}, "shares_of_the_highest_filled_state_percent": {"C 2p": 94, "H 1s": 4, "the rest": 1}, "shares_of_the_lowest_empty_state_percent": {"C 2p": 92, "H 1s": 3, "the rest": 5}}, "structure": {"cell": {"a": 11.906, "b": 4.553, "c": 13.046, "beta": 110.96}, "sites": [["C", "4c", 0.0039, 0, 0.3807], ["C", "4c", 0.0516, 0.2048, 0.4766], ["C", "4c", 0.113, 0.9346, 0.6455], ["C", "4c", 0.1136, 0.0727, 0.1517], ["C", "4c", 0.1396, 0.5839, 0.8008], ["C", "4c", 0.1639, 0.0897, 0.5697], ["C", "4c", 0.1633, 0.9036, 0.0901], ["C", "4c", 0.1879, 0.7533, 0.7367], ["C", "4c", 0.1874, 0.2449, 0.2374], ["C", "4c", 0.2129, 0.4117, 0.886], ["H", "4c", 0.0173, 0.0695, 0.134], ["H", "4c", 0.0433, 0.5846, 0.7827], ["H", "4c", 0.0601, 0.9234, 0.3365], ["H", "4c", 0.0675, 0.4239, 0.4495], ["H", "4c", 0.1072, 0.7643, 0.0242], ["H", "4c", 0.1477, 0.3758, 0.285], ["H", "4c", 0.1744, 0.2808, 0.9346], ["H", "4c", 0.2181, 0.9442, 0.539], ["H", "4c", 0.2228, 0.2702, 0.6133]], "relaxed_in": "r²SCAN+rVV10", "starting_structure": "a measured one from the Crystallography Open Database"}, "ground_state": {"method": "r²SCAN+rVV10", "program": "our DFT code", "energy_above_hull_meV_per_atom": 155, "magnetic_order": "none"}, "notes_on_the_results": {"notes": ["The remaining notes are on the crystal's structure and ground state.", "Its volume ends 5% smaller than in the measured structure from which it began. The calculation leaves out thermal and zero-point expansion."]}, "run_times": {"this_property": ["Our DFT code, r²SCAN+rVV10 single point with density of states (38 atoms, 6×6×6 k-mesh, 13×13×13 k-mesh for the density of states): 3.4 min on 16 vCPUs (AMD EPYC)."]}}